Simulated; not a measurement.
{"material": "amorphous Fe₅₇B₂₃Ta₂₀", "nominal_atomic_percent": {"B": 23.0, "Fe": 57.0, "Ta": 20.0}, "how_its_cells_were_made": "The learned potential PET-OMat-S 1.0 cooled 4 melts of about 100 atoms (starting temperature 3700 to 4000 K) at 100 to 110 K/ps, with its pressure corrected to DFT's, to 45% of their starting temperature, and then to 300 K in a few ps. VASP, in r²SCAN at one k-point, with collinear spin from a ferromagnetic start, then relaxed each glass's atoms and volume at 0 K. So fast a quench leaves more disorder than a real glass has, and the composition may really crystallise or unmix.", "cell": "Number 1 of 4. One cell's values scatter about the glass's.", "atoms_in_the_cell": {"B": 22, "Fe": 56, "Ta": 20}, "structure": {"method": "A learned potential's quench, relaxed in r²SCAN by VASP.", "cubic_cell_side_angstrom": 10.435, "positions_angstrom": {"B": [[0.54, 9.11, 7.9], [3.82, 5.26, 1.13], [3.49, 9.55, 8.92], [2.43, 8.96, 7.66], [1.54, 5.91, 9.31], [8.73, 2.52, 4.63], [2.34, 5.18, 0.33], [4.14, 3.6, 5.27], [5.67, 3.68, 4.37], [1.74, 1.87, 10.08], [6.84, 8.04, 3.67], [9.76, 9.23, 4.55], [0.77, 4.72, 2.56], [0.27, 6.39, 2.85], [3.1, 7.21, 3.99], [9.42, 10.37, 1.13], [0.95, 3.79, 5.88], [5.78, 0.19, 0.5], [2.68, 4.66, 8.49], [3.67, 6.47, 5.83], [5.6, 1.31, 7.87], [1.22, 7.98, 6.72]], "Fe": [[5.66, 2.5, 0.86], [4.13, 3.0, 7.68], [4.26, 0.76, 1.93], [4.72, 5.4, 8.31], [0.68, 4.86, 7.64], [8.6, 7.15, 10.13], [7.59, 9.35, 0.4], [1.63, 0.16, 8.83], [5.02, 7.87, 4.68], [2.8, 2.05, 5.59], [7.67, 9.28, 5.2], [9.18, 0.57, 5.21], [10.1, 8.19, 1.52], [0.43, 2.09, 4.91], [7.36, 1.0, 1.6], [9.71, 8.3, 6.31], [5.38, 2.11, 5.93], [2.98, 8.44, 5.67], [2.48, 6.68, 7.66], [10.3, 7.05, 8.31], [5.64, 9.88, 8.87], [8.03, 3.09, 0.28], [9.82, 9.46, 9.73], [6.99, 7.17, 5.95], [8.34, 9.61, 2.91], [9.75, 4.4, 4.19], [1.18, 3.85, 9.82], [5.99, 7.61, 9.88], [1.02, 8.11, 4.05], [0.46, 6.08, 0.65], [0.32, 10.12, 3.06], [2.85, 4.57, 6.43], [9.77, 0.49, 7.74], [2.13, 1.19, 3.32], [3.92, 5.3, 4.15], [3.67, 0.34, 7.17], [4.95, 4.24, 2.32], [2.31, 6.08, 2.38], [4.25, 2.42, 3.55], [5.46, 5.24, 6.11], [4.19, 9.15, 0.43], [1.97, 3.74, 4.0], [1.29, 0.23, 0.93], [4.02, 3.92, 9.98], [7.13, 6.2, 8.25], [10.09, 3.71, 1.19], [5.82, 9.55, 2.66], [8.85, 5.55, 1.8], [4.09, 0.15, 4.57], [8.87, 5.69, 6.51], [7.46, 1.12, 6.75], [7.4, 7.47, 1.74], [10.11, 1.72, 10.04], [7.38, 3.81, 5.57], [5.7, 9.95, 6.27], [3.7, 6.62, 10.04]], "Ta": [[1.75, 8.22, 9.93], [3.95, 1.27, 9.74], [9.14, 4.78, 9.32], [9.74, 1.79, 2.58], [4.75, 7.89, 7.54], [9.34, 2.95, 6.93], [1.22, 6.08, 5.26], [6.79, 1.19, 4.09], [7.79, 8.76, 7.97], [6.59, 3.5, 8.23], [2.83, 9.16, 2.71], [2.52, 3.07, 1.49], [8.97, 7.13, 4.07], [1.61, 2.41, 7.78], [1.27, 10.25, 5.81], [7.54, 3.46, 2.76], [4.79, 7.16, 2.08], [6.59, 5.75, 3.73], [7.57, 1.04, 9.36], [6.4, 5.23, 0.39]]}}, "density": {"method": "The volume that VASP's r²SCAN gave after the learned potential's quench.", "known_error": "Against 31 measured amorphous metals it was 3% high on average, and its root-mean-square error in a change was 9%.", "g_per_cm3": 10.2}}